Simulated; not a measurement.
{"formula": "MnCoSn", "space_group": "Pmmn", "property": "relaxed structure and formation energy", "method": {"name": "r²SCAN", "program": "dft", "known_error": "On magnetic metals in our tests, it missed measured formation enthalpies by 0.08 eV per atom and volumes by 2% on average. Its competing phases and elements may have used one too. Put on one zero, their energies agreed within 0.13 meV per atom in nine of ten, but about one magnetic run in fifty ended in another state."}, "notes": ["A learned potential took the relaxation's first steps, and DFT finished it. No distortion of lower symmetry was looked for, except any that an order of spins or orbitals brings, so the crystal may be unstable against one.", "The values with spin–orbit coupling rest on a further run, with no atom moved and the spins started along c. All the others leave it out.", "The hull is built from a list of measured and predicted phases of these elements, in the same method. Most of those were relaxed by a learned potential and then loosely by DFT, which in a few left the potential's cell as it was.", "In our tests the cohesive energies of 22 transition metals missed by 0.4 eV per atom on average, and a compound carries its elements' errors in proportion.", "The states at the Fermi level are averaged over about 0.1 eV.", "A label such as Co1 counts that element's sites, in the structure's order.", "r²SCAN puts the magnetic metals Cr, Fe and Co too low in energy beside many of their compounds, so one that has been made can seem unstable, most of all where that element is among its competing phases. In our tests, the formation energies of CoSb, Co₂P, Zr₂Co, HfCo₂, FeGe, FeSi and Cr₃Si lay about 0.1 to 0.2 eV per atom above measured ones, but those of Pt's alloys with Cr or Fe (CrPt₃, FePt, FePt₃ and Fe₃Pt) lay about as far below. r²SCAN puts grey tin, the reference for Sn, about 0.1 eV per atom too far below white tin, the metal (against the real difference in Mehl et al., arXiv:2010.07168). So a metal's formation energy can be about 0.1 eV too high for each Sn atom, as our fit to measured intermetallics also finds, with a wide scatter. That changes its energy above the hull only where elemental Sn is a competing phase.", "r²SCAN can give a metal moments that are too large, or that the real one lacks, and can choose the wrong order.", "r²SCAN's large moments on Mn made several metals' volumes over 5% too large in our tests."], "caution": "Some of these results are doubtful; see the notes after them.", "structure": {"origin_choice": 2, "cell": {"a": 4.111, "b": 5.39, "c": 8.387}, "sites": [["Mn", "4e", 0.25, 0.0003, 0.2479], ["Co", "2a", 0.25, 0.25, 0.6508], ["Co", "2b", 0.25, 0.75, 0.8474], ["Sn", "2a", 0.25, 0.25, 0.9502], ["Sn", "2b", 0.25, 0.75, 0.5488]], "relaxed_in": "r²SCAN", "before_relaxation": {"source": "a calculated one from the Open Quantum Materials Database", "space_group": "P6_3/mmc", "cell": {"a": 4.353, "c": 5.376}, "sites": [["Mn", "2a", 0, 0, 0], ["Co", "2c", "1/3", "2/3", 0.25], ["Sn", "2d", "1/3", "2/3", 0.75]]}}, "values": {"formation_energy_eV_per_atom": -0.016, "energy_above_hull_meV_per_atom": 118, "cohesive_energy_eV_per_atom": 3.76, "band_gap_eV": 0.0, "states_at_fermi_level_per_eV_per_atom": 0.37, "unenhanced_sommerfeld_coefficient_mJ_per_K2_per_mol_of_atoms": 0.87, "density_g_per_cm3": 8.31, "volume_Å3_per_atom": 15.49, "magnetic_order": "antiferromagnetic", "kind_of_order_is_decided_in_this_method": true, "net_moment_μB_per_formula_unit": 0.0, "formation_energy_with_spin_orbit_eV_per_atom": -0.015, "band_gap_with_spin_orbit_eV": 0.0, "states_at_fermi_level_with_spin_orbit_per_eV_per_atom": 0.37, "dimensions_of_bonding": 3, "is_polar": false, "nearest_neighbours_Å": {"Co–Sn": 2.5, "Mn–Co": 2.58}, "neighbours": {"Mn": "4 Co (2 at 2.58 and 2 at 2.60 Å), 2 Mn at 2.69 and 2.70 Å and 6 Sn at 2.84 to 2.99 Å", "Co1": "5 Sn (1 at 2.51, 2 at 2.65 and 2 at 2.83 Å) and 4 Mn at 2.60 Å", "Co2": "5 Sn (1 at 2.50, 2 at 2.67 and 2 at 2.83 Å) and 4 Mn at 2.58 Å", "Sn1": "5 Co (1 at 2.51, 2 at 2.67 and 2 at 2.83 Å) and 6 Mn (2 at 2.84 and 4 at 2.97 Å)", "Sn2": "5 Co (1 at 2.50, 2 at 2.65 and 2 at 2.83 Å) and 6 Mn (2 at 2.86 and 4 at 2.99 Å)"}, "shortest_distances_of_other_pairs_Å": {"Co–Co": 3.16, "Sn–Sn": 3.49}, "lowest_mixture_of_other_formulas": [{"formula": "Co2MnSn", "space_group": "Fm-3m", "share_of_atoms": 0.444, "formation_energy_eV_per_atom": -0.132, "structure_is_from": "the Materials Project"}, {"formula": "Mn2Co", "space_group": "I4/mmm", "share_of_atoms": 0.333, "formation_energy_eV_per_atom": -0.227, "structure_is_from": "our own calculations"}, {"formula": "Sn", "share_of_atoms": 0.222}], "energy_above_that_mixture_meV_per_atom": 118}, "measured": ["Measured on CoMnSn (Ni2In type, P63/mmc): density 9.17 g/cm³ (295 K, X-ray density, X-ray powder diffraction).", "Measured on MnCoSn (Ni2In type, P63/mmc): saturation moment per atom 0.7 μB."], "notes_on_the_results": {"notes": ["The crystal's structure is within 0.1 Å of space group Cmcm.", "The crystal's relaxation began in space group P6_3/mmc with 6 atoms in the primitive cell, and didn't keep that symmetry.", "The formation energy is relative to antiferromagnetic δ-Mn (lower in r²SCAN than its usual form), ferromagnetic fcc Co (lower in r²SCAN than its usual form) and grey Sn.", "Another structure of this formula, one built by analogy in space group Pnma, lies 5 meV per atom above the crystal, which counts as a tie, and its volume is about 3% smaller.", "Against the structure on which the magnetic orders were first compared, the lowest one's relaxation strains the crystal by up to 10.5% and shifts atoms by up to 0.52 Å."]}, "run_times": {"relaxation_and_ground_state": ["The learned potential PET-OMat, first guess at the structure, which DFT may not use (6 atoms): 10 s on 4 vCPUs (Intel Xeon).", "r²SCAN single point, 8 runs (6 atoms, spin-polarised): from 7 s (135 k-points) to 22 s (567 k-points, light settings) on 4 vCPUs (AMD EPYC), summing to 1.9 min.", "r²SCAN single point, 11 runs (spin-polarised): from 11 s (12 atoms, 350 k-points, light settings) to 75 s (24 atoms, 252 k-points, light settings) on 16 vCPUs (AMD EPYC), summing to 6.7 min.", "r²SCAN relaxation, 7 runs (spin-polarised): from 9 s (6 atoms, 567 k-points, 5 steps) to 86 s (24 atoms, 112 k-points, 11 steps) on 16 vCPUs (AMD EPYC), summing to 5.8 min.", "r²SCAN single point, 2 runs (6 atoms, 567 k-points, spin-polarised, light settings): 30 to 52 s each on 4 vCPUs (AMD EPYC).", "r²SCAN single point (24 atoms, 252 k-points, spin-polarised, light settings): 12 min on 16 vCPUs (AMD EPYC).", "r²SCAN single point with band energies (24 atoms, 252 k-points, bands at 138 k-points, spin-polarised): 86 s on 16 vCPUs (AMD EPYC).", "r²SCAN single point with density of states (24 atoms, 72 k-points, 576-point k-mesh for the density of states, spin-polarised): 54 s on 16 vCPUs (AMD EPYC).", "r²SCAN+SOC single point with density of states (24 atoms, 72 k-points, 576-point k-mesh for the density of states): 32 min on 16 vCPUs (AMD EPYC).", "Together these used 16 vCPU-hours."]}}